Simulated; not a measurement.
{"formula": "Rb2KMg3H9", "space_group": "R-3m", "property": "effective masses", "method": {"name": "r²SCAN without spin–orbit coupling or phonons, as the bare bands' conductivity masses, averaged over each edge's carriers at 300 K", "program": "The DFT code and BoltzTraP2 26.3.1", "known_error": "In our tests against HSE06 with spin–orbit coupling, r²SCAN's mean masses were 8% off for the electrons of 12 semiconductors and 13% off for the holes of nine, which were mostly too light."}, "notes": ["A carrier's mass is the harmonic mean over directions.", "The distance to the next band is the least at one k-point, among the states within 0.1 eV of the edge.", "Coordinates of k are in the reciprocal axes of the conventional cell.", "The remaining notes are on the crystal's structure and ground state.", "The gap in r²SCAN is typically 20 to 30% too narrow, by our tests."], "structure": {"cell": {"a": 5.912, "c": 21.936}, "sites": [["Rb", "6c", 0, 0, 0.2146], ["K", "3a", 0, 0, 0], ["Mg", "3b", 0, 0, 0.5], ["Mg", "6c", 0, 0, 0.3786], ["H", "9e", 0.5, 0, 0], ["H", "18h", 0.1442, 0.8558, 0.5592]], "relaxed_in": "r²SCAN", "starting_structure": "a calculated one, made by putting other elements into a structure from the Materials Project or the Crystallography Open Database and relaxing it with the learned potential PET-OMat"}, "values": {"electron_mass_mₑ": 0.42, "electron_masses_by_direction_mₑ": {"in the ab plane": 0.4, "along c": 0.47}, "electron_density_of_states_mass_mₑ": 0.42, "effective_density_of_conduction_states_at_300_K_per_cm3": 6.7e+18, "conduction_bottom_at": "zone-boundary point k = (0, 0, 1.5)", "distance_to_the_next_conduction_band_eV": 1.07, "hole_mass_mₑ": 1.1, "hole_masses_by_direction_mₑ": {"in the ab plane": 1.3, "along c": 0.88}, "hole_density_of_states_mass_mₑ": 2.6, "effective_density_of_valence_states_at_300_K_per_cm3": 1.1e+20, "valence_top_at": "zone-boundary point k = (0.5, 0, 0.5)", "distance_to_the_next_valence_band_eV": 0.49}, "ground_state": {"method": "r²SCAN", "program": "dft", "energy_above_hull_meV_per_atom": 14, "magnetic_order": "none"}, "run_times": {"this_property": ["r²SCAN single point with band energies, 2 runs (15 atoms, 50 k-points): 8 s (bands at 8 k-points) and 11 s (bands at 32 k-points) on 4 vCPUs (Intel Xeon).", "r²SCAN single point with band energies, 4 runs (15 atoms, 50 k-points): from 4 s (bands at 216 k-points) to 14 s (bands at 320 k-points) on 16 vCPUs, summing to 38 s.", "BoltzTraP2, band interpolation and Boltzmann transport (15 atoms, 3 bands, 466 irreducible k-points): 16 s on 4 vCPUs (AMD EPYC).", "Together these used 12 vCPU-minutes."]}}